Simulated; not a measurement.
{"formula": "SrTiSi2O7", "space_group": "Cmcm", "property": "spin–orbit splittings at the band edges", "method": {"name": "r²SCAN with spin–orbit coupling", "program": "dft", "known_error": "In our tests on 11 semiconductors with no atom heavier than tellurium, r²SCAN's split-off energies were typically 5% under the measured ones (in Carrier and Wei, arXiv:cond-mat/0403409), while its gaps are usually too narrow, and its spin splittings have had only one test against measurement (Sakano et al., arXiv:1205.3005)."}, "notes": ["The bands, and so the gap, were made self-consistent with spin–orbit coupling, with no atom moved.", "The crystal has an inversion, which with time reversal keeps every level twofold, so no band's spins are split.", "Coordinates of k are in the reciprocal axes of the conventional cell.", "The remaining notes are on the crystal's structure and ground state.", "In a wide-gap oxide of Ti, V, Nb, Ta, Mo or W, the gap in r²SCAN is typically 0 to 15% below the measured edge of absorption, by our tests."], "values": {"r²SCAN_gap_without_the_coupling_eV": 4.25, "r²SCAN_gap_with_the_coupling_eV": 4.25, "valence_top_at": "near k = (0, 0.01, 0.46)", "conduction_bottom_at": "zone-boundary point k = (0, 1, 0)", "valence_spin_splitting_meV": 0, "valence_spin_splitting_coefficient_α_eV_Å": 0, "conduction_spin_splitting_meV": 0, "conduction_spin_splitting_coefficient_α_eV_Å": 0}, "structure": {"cell": {"a": 5.352, "b": 14.46, "c": 7.083}, "sites": [["Sr", "4c", 0, 0.3011, 0.25], ["Ti", "4c", 0, 0.6085, 0.25], ["Si", "8f", 0, 0.1092, 0.5251], ["O", "4a", 0, 0, 0], ["O", "4c", 0, 0.4934, 0.25], ["O", "4c", 0, 0.8606, 0.25], ["O", "16h", 0.25, 0.154, 0.0622]], "relaxed_in": "r²SCAN", "starting_structure": "a calculated one from the Materials Project"}, "ground_state": {"method": "r²SCAN", "program": "dft", "energy_above_hull_meV_per_atom": 13, "magnetic_order": "none"}, "notes_on_the_results": {"notes": ["Without the coupling, neither edge is a threefold level that lies clear of the other bands, so no split-off energy is given."]}, "run_times": {"this_property": ["r²SCAN+SOC single point with band energies (22 atoms, 48 k-points, with a search for the band edges): 2.7 min on 16 vCPUs (AMD EPYC)."]}}